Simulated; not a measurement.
{"formula": "RhAl2", "space_group": "I4/mmm", "property": "relaxed structure and formation energy", "method": {"name": "r²SCAN", "program": "dft", "known_error": "On alloys and other crystals with few anions or none in our tests, it missed measured formation enthalpies by 0.05 eV per atom and volumes by 1.5% on average. Its competing phases and elements may have used any of our builds. Put on one zero, their energies agreed within 0.13 meV per atom in nine of ten, but about one magnetic run in fifty ended in another state."}, "notes": ["A learned potential took the relaxation's first steps, and DFT finished it. No distortion of lower symmetry was looked for, except any that an order of spins or orbitals brings, so the crystal may be unstable against one.", "The hull is built from a list of measured and predicted phases of these elements, in the same method. Most of those were relaxed by a learned potential and then loosely by DFT, which in a few left the potential's cell as it was.", "In our tests the cohesive energies of 22 transition metals missed by 0.4 eV per atom on average, and a compound carries its elements' errors in proportion.", "The states at the Fermi level are averaged over about 0.1 eV.", "The formation energy is relative to fcc Rh and fcc Al."], "caution": "Some of these results are doubtful; see the notes after them.", "structure": {"cell": {"a": 3.174, "c": 8.311}, "sites": [["Rh", "2a", 0, 0, 0], ["Al", "4e", 0, 0, 0.3404]], "relaxed_in": "r²SCAN", "before_relaxation": {"source": "a calculated one from the Alexandria database", "space_group": "I4/mmm", "cell": {"a": 3.213, "c": 8.306}, "sites": [["Rh", "2a", 0, 0, 0], ["Al", "4e", 0, 0, 0.3399]]}}, "values": {"formation_energy_eV_per_atom": -0.836, "energy_above_hull_meV_per_atom": 43, "cohesive_energy_eV_per_atom": 5.04, "band_gap_eV": 0.0, "states_at_fermi_level_per_eV_per_atom": 0.26, "unenhanced_sommerfeld_coefficient_mJ_per_K2_per_mol_of_atoms": 0.62, "density_g_per_cm3": 6.22, "volume_Å3_per_atom": 13.96, "magnetic_order": "none", "dimensions_of_bonding": 3, "is_polar": false, "nearest_neighbours_Å": {"Rh–Al": 2.61}, "neighbours": {"Rh": "10 Al (8 at 2.61 and 2 at 2.83 Å)", "Al": "5 Rh (4 at 2.61 and 1 at 2.83 Å) and 5 Al (1 at 2.65 and 4 at 2.70 Å)"}, "shortest_distances_of_other_pairs_Å": {"Rh–Rh": 3.17}, "lowest_mixture_of_other_formulas": [{"formula": "Rh2Al5", "space_group": "P6_3/mmc", "share_of_atoms": 0.778, "formation_energy_eV_per_atom": -0.797, "structure_is_from": "the Materials Project"}, {"formula": "RhAl", "space_group": "Pm-3m", "share_of_atoms": 0.222, "formation_energy_eV_per_atom": -1.167, "structure_is_from": "the Materials Project"}], "energy_above_that_mixture_meV_per_atom": 43}, "notes_on_the_results": {"notes": ["Another structure of this formula, one from Alexandria in space group Fd-3m, lies 10 meV per atom below the crystal. That structure has a formation energy of −0.846 eV per atom and 14.9 Å³ per atom, and is listed with 24 atoms in its primitive cell. On its own mesh of k-points, that structure's gap is zero in r²SCAN.", "No lower state came from starting with parallel spins."]}, "run_times": {"relaxation_and_ground_state": ["The learned potential PET-MAD, first guess at the structure, which DFT may not use (3 atoms): 10 s on 4 vCPUs (AMD EPYC).", "r²SCAN single point, 4 runs (3 atoms): from 4 s (200 k-points, spin-polarised) to 6 s (864 k-points, spin-polarised, light settings) on 4 vCPUs (AMD EPYC), summing to 20 s.", "r²SCAN relaxation (3 atoms, 864 k-points, 4 steps): 6 s on 4 vCPUs (AMD EPYC).", "r²SCAN relaxation (3 atoms, 5,400 k-points, 5 steps): 6 s on 16 vCPUs (AMD EPYC).", "r²SCAN single point with band energies (3 atoms, 1,125 k-points, bands at 460 k-points): 5 s on 4 vCPUs (AMD EPYC).", "Together these used 4.3 vCPU-minutes."]}}